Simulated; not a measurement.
{"formula": "La2GaN3", "space_group": "C2/c", "property": "surface energy and band edges", "of": {"face": "(0 1 0)", "termination": "half a plane of Ga4N2, with La2N3 at 1.15 Å beneath it as cut"}, "method": {"name": "r²SCAN on a slab, with HSE06 for the band edges that are marked so", "program": "dft", "known_error": "In our tests on ten faces, ionisation energies were on average 0.4 eV off in HSE06 and 0.8 in r²SCAN, and up to 1.1 and 1.7 too low (MgO), and seven faces' affinities 0.3 and 0.4 eV off on average, and up to 0.9 and 1.2; the surface energy is untested."}, "notes": ["The cut leaves half of one plane on each side, and a face that ends in a whole plane can have very different values.", "The cut breaks 11.7 La–N (2.58 to 2.80 Å) and 5.8 Ga–N (1.99 Å) bonds per nm², for the two new faces together.", "The slab is bare and stoichiometric. A learned potential (PET-OMat) chose its cut and starting positions, from which r²SCAN relaxed it, with its middle held. A reconstruction may have been missed.", "The remaining notes are on the crystal's structure and ground state.", "The gap in r²SCAN is typically 20 to 30% too narrow, by our tests."], "values": {"surface_energy_J_per_m2": 1.14, "ionisation_energy_eV": 3.97, "electron_affinity_eV": 1.89, "ionisation_energy_hse06_eV": 4.25, "electron_affinity_hse06_eV": 1.63, "gap_at_face_eV": 2.08, "tensile_surface_stress_averaged_over_directions_N_per_m": 1.3, "outer_atoms_move_out_from_slab_middle_A": {"Ga": -0.26, "N": 0.04}}, "structure": {"cell": {"a": 5.714, "b": 10.932, "c": 11.993, "beta": 93.48}, "sites": [["La", "8f", 0.2391, 0.1053, 0.4252], ["La", "8f", 0.2395, 0.2068, 0.8491], ["Ga", "8f", 0.2308, 0.4985, 0.3372], ["N", "4e", 0, 0.5982, 0.25], ["N", "4e", 0, 0.9926, 0.25], ["N", "8f", 0.1741, 0.3229, 0.3703], ["N", "8f", 0.2176, 0.1005, 0.0286]], "relaxed_in": "r²SCAN", "starting_structure": "a calculated one from the Materials Project", "slab": {"atoms": 72, "thickness_A": 16.4, "surface_cell": {"a": 5.71, "b": 11.99, "gamma": 86.5}}}, "ground_state": {"method": "r²SCAN", "program": "dft", "energy_above_hull_meV_per_atom": 0, "magnetic_order": "none"}, "notes_on_the_results": {"notes": ["Another cut of this face gives 1.09 J/m²."]}, "run_times": {"this_property": ["The learned potential PET-OMat, first guess at the structure, which DFT may not use (24 atoms): 13 s on 4 vCPUs (AMD EPYC).", "The learned potential PET-OMat, screening and relaxations of candidate slabs, 4 runs: from 64 s (at most 128 atoms, 1 face) to 6.9 min (at most 128 atoms, 16 faces) on 16 vCPUs, summing to 15 min.", "r²SCAN relaxation in a fixed cell, 8 runs (cell with vacuum): from 17 s (24 atoms, 9 k-points, 7 steps) to 2.4 min (144 atoms, 4 k-points, 6 steps) on 16 vCPUs (AMD EPYC), summing to 6.5 min.", "r²SCAN single point, 11 runs (cell with vacuum): from 10 s (24 atoms, 16 k-points) to 85 s (144 atoms, 4 k-points) on 16 vCPUs (AMD EPYC), summing to 5.4 min.", "r²SCAN single point, 4 runs (24 atoms): from 16 s (6 k-points, cell with vacuum) to 28 s (40 k-points) on 4 vCPUs (AMD EPYC), summing to 92 s.", "r²SCAN single point with band energies, 4 runs (cell with vacuum): from 48 s (48 atoms, 16 k-points, bands at 29 k-points) to 2.7 min (144 atoms, 4 k-points, bands at 12 k-points) on 16 vCPUs (AMD EPYC), summing to 6.0 min.", "r²SCAN single point with band energies, 2 runs (24 atoms, bands at 1 k-point): 17 s (30 k-points) and 17 s (24 k-points) on 4 vCPUs (AMD EPYC).", "HSE06 single point with band energies (24 atoms, 30 k-points, bands at 3 k-points): 36 s on 16 vCPUs (AMD EPYC).", "HSE06 single point, 4 runs (cell with vacuum): from 27 s (24 atoms, 6 k-points) to 2.3 min (96 atoms, 2 k-points) on 16 vCPUs (AMD EPYC), summing to 6.0 min.", "Together these used 11 vCPU-hours.", "These runs were for 4 cuts of its faces together."]}}